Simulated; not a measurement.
{"molecule": "Ru(NH2)2", "what": "The cross section and rate for the ionisation of diamidoruthenium by electrons, with its polarisability, in the gas", "formula": "H4N2Ru", "ligands": {"NH2": "amido"}, "about": "Each species is calculated as one molecule in vacuum, in its lowest form found. Molecules are chosen to fill series, and some have never been made.", "series": ["The ions of M(NH2)2, in the gas", "The ions of Ru(NH2)X, in the gas", "The ions of RuX2, in the gas", "The ions of Ru(MeCp)₂₋ₙ(NH2)ₙ, in the gas", "The ions of RuF₂₋ₙ(NH2)ₙ, in the gas", "The ions of RuCl₂₋ₙ(NH2)ₙ, in the gas", "The ions of Ru(NH2)ₙ, in the gas"], "method": {"structure": "The lowest form found of the neutral, a triplet, from starts that the learned potential OrbMol-v2 proposed. It was relaxed in ωB97X-D3(BJ), in PySCF.", "cross_section": "The binary-encounter-Bethe (BEB) model of Kim and Rudd (Phys. Rev. A 50, 3954), a formula with no fitted constant, on the binding and kinetic energies of Hartree–Fock orbitals from PySCF 2.15.1. Those are in def2-TZVP. The level with the largest share (93%) of the orbital that ωB97X-D3(BJ)'s ion lacks is moved to ωB97M-V's vertical ionisation energy, as is any that lies above that, and the others keep Hartree–Fock's energies, which are often too deep. The rates depend strongly on those levels, so they're rougher than the peak. It's the total over all the ions that a collision gives, but leaves out excitation followed by autoionisation. Orbitals of like energies are listed together. Atoms beyond Ne have that basis uncontracted, and SBKJC core potentials, after Huo and Kim (Chem. Phys. Lett. 319, 576). Ionisation from those cores is left out.", "on_G₀W₀'s_levels": "The same sum, on ωB97X-D3(BJ)'s orbitals in that basis, with their binding energies from PySCF's G₀W₀ (density-fitted, by analytic continuation), and with no level moved. Each estimates a band of the photoelectron spectrum, without spin–orbit coupling, though beyond about 20 eV a real band often breaks up into satellites. Levels that DFT puts deeper than 40 eV only keep DFT's energies, and are marked so. A level's make-up is Löwdin's, in the free atoms' orbitals. Each spin has levels of its own, which only roughly stand for the ion's multiplets.", "dipole_and_polarisability": "ωB97M-V without its VV10 term, in PySCF, with all electrons in x2c-TZVPPall and diffuse functions. The polarisability is the electronic part alone, from the dipole in small static fields."}, "checks_against_measurements": ["On 1 measured peak cross section of a transition metal's compound, BEB on Hartree–Fock's levels is off by 0.30 Å² (2.0%), but that is too few to judge. BEB on G₀W₀'s levels is off by 9.7%.", "The rates, and the cross sections away from the peak, aren't checked.", "On 23 measured first photoelectron bands of transition metals' compounds (mostly closed shells), G₀W₀ is off by a mean of 0.25 eV (2.6%) and at most 0.7 eV, which passes the limit of 5% that was set beforehand. Their deeper levels aren't checked.", "On 16 measured polarisabilities (of hydrides, halides, three metallocenes and OsO4), ωB97M-V is off by a mean of 0.31 Å³ (3.6%), which passes the limit of 6% that was set beforehand, as do its trends. It had no case like this one, so this counts as unchecked."], "doubts": ["Some of these results are doubtful; see the notes after them."], "vertical_ionisation_energy_eV": {"ωB97M-V": 7.48, "PBE0-D3(BJ)": 7.5, "r²SCAN-D4": 7.44, "B2GP-PLYP-D3(BJ)": 7.43, "CCSD(T)": 7.39}, "Hartree–Fock_orbitals_[binding_eV,kinetic_eV,electrons]": [[8.6, 46.3, 1, "moved to the ionisation energy"], [9.5, 43.7, 1], [9.7, 68.8, 1], [10.1, 68.8, 1], [10.6, 39.8, 2], [10.7, 40.2, 1], [10.8, 69.2, 1], [11.2, 67.9, 1], [13.0, 62.8, 1], [14.0, 48.7, 2], [15.0, 43.6, 1], [16.1, 49.9, 1], [17.1, 35.7, 4], [29.4, 50.9, 4], [57.8, 60.2, 3], [61.5, 59.8, 3], [85.6, 37.3, 1], [88.6, 37.2, 1], [422.4, 601.9, 4]], "BEB_cross_section_Å²": {"8 eV": 0.0524, "10 eV": 0.303, "12 eV": 1.04, "15 eV": 2.42, "20 eV": 4.74, "30 eV": 7.88, "50 eV": 10.5, "70 eV": 11.0, "100 eV": 10.9, "200 eV": 8.83, "500 eV": 5.31, "1000 eV": 3.25}, "its_peak": {"eV": 76, "Å²": 11.1}, "BEB_rate_coefficient_for_Maxwellian_electrons_m³_per_s": {"kT = 2 eV": {"value": 5.4e-16, "with_the_methods'_highest_and_lowest_ionisation_energies": [5.4e-16, 5.6e-16]}, "kT = 3 eV": {"value": 3.4e-15, "with_the_methods'_highest_and_lowest_ionisation_energies": [3.4e-15, 3.5e-15]}, "kT = 5 eV": {"value": 1.9e-14, "with_the_methods'_highest_and_lowest_ionisation_energies": [1.9e-14, 1.9e-14]}, "kT = 10 eV": {"value": 8.4e-14, "with_the_methods'_highest_and_lowest_ionisation_energies": [8.4e-14, 8.4e-14]}}, "on_G₀W₀'s_levels": {"G₀W₀_levels_[binding_eV,kinetic_eV,electrons,make-up]": [[7.3, 45.4, 1, "41% Ru 4d, 31% Ru 5s"], [7.5, 66.9, 1, "93% Ru 4d"], [7.7, 66.4, 1, "98% Ru 4d"], [8.3, 67.7, 1, "92% Ru 4d"], [8.4, 54.6, 1, "51% Ru 4d, 45% N 2p"], [8.6, 66.5, 1, "98% Ru 4d"], [9.7, 41.5, 2, "86% N 2p"], [10.1, 42.8, 1, "85% N 2p"], [10.5, 52.4, 1, "54% Ru 4d, 44% N 2p"], [12.9, 51.3, 2, "63% N 2p, 26% Ru 4d"], [13.7, 45.7, 1, "65% N 2p, 20% Ru 4d"], [14.1, 48.6, 1, "57% N 2p, 32% Ru 4d"], [16.0, 36.3, 4, "63% N 2p, 31% H 1s"], [25.6, 51.9, 4, "62% N 2s, 30% H 1s"], [51.4, 60.6, 2, "100% Ru 4p", "DFT's"], [52.3, 59.9, 2, "98% Ru 4p", "DFT's"], [53.4, 60.2, 2, "98% Ru 4p", "DFT's"], [75.8, 37.5, 2, "98% Ru 4s", "DFT's"], [391.6, 601.4, 4, "100% N 1s", "DFT's"]], "BEB_cross_section_Å²": {"8 eV": 0.125, "10 eV": 0.977, "12 eV": 2.24, "15 eV": 4.09, "20 eV": 6.92, "30 eV": 10.5, "50 eV": 13.1, "70 eV": 13.6, "100 eV": 13.2, "200 eV": 10.6, "500 eV": 6.28, "1000 eV": 3.82}, "its_peak": {"eV": 71, "Å²": 13.6}, "BEB_rate_coefficient_for_Maxwellian_electrons_m³_per_s": {"kT = 2 eV": 1.2e-15, "kT = 3 eV": 6.3e-15, "kT = 5 eV": 2.9e-14, "kT = 10 eV": 1.2e-13}, "agreement": "Its first level, at 7.34 eV, is 2% below ωB97M-V's vertical ionisation energy without its spin–orbit shift. Its peak is 23% above that on Hartree–Fock's levels, and its rate at kT = 3 eV is 83% above theirs."}, "in_ωB97M-V": {"dipole_moment_D": 0.97, "mean_polarisability_Å³": 9.57}, "atoms_in_ωB97X-D3(BJ)_Å": "Ru 0.000 0.000 0.000; N -0.896 1.460 0.765; H -1.113 2.299 0.240; H -0.826 1.686 1.750; N 1.814 -0.223 -0.422; H 2.517 -0.406 0.285; H 2.248 0.226 -1.220", "notes_on_the_results": {"doubts": ["The quintet of Ru(NH2)2 lies too close to its triplet to be sure of its spin."]}, "run_times": ["ωB97X-D3(BJ) relaxations of a neutral species, with its vibrations, and its single points in four functionals and with spin–orbit coupling, and its ions at that structure, its Hartree–Fock orbitals and its dipole in small fields, in PySCF (7 atoms): 1,122 s on 4 vCPUs (AMD EPYC).", "ωB97X-D3(BJ) single points of a neutral and its cation, with the neutral's Hartree–Fock orbitals and G0W0 levels, in PySCF (7 atoms): 37 s on 4 vCPUs (Intel Xeon)."]}